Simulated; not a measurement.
{"formula": "KHgF3", "space_group": "Pm-3m", "property": "band gap", "method": {"name": "HSE06, without phonons or spin–orbit coupling, but for the values that name the coupling", "program": "dft", "known_error": "In our tests on 150 semiconductors to which it gave 1 to 4 eV, HSE06 missed the measured gap by 0.3 eV on average, and was up to about 1 eV too narrow in ionic ones."}, "notes": ["The change that spin–orbit coupling makes to the gap is from HSE06 made self-consistent with it.", "In our tests on 16 gaps under 4 eV, HSE06 with the coupling was 0.2 eV narrower than measured on average, and it can be 1 eV narrower in an ionic crystal.", "The remaining notes are on the crystal's structure and ground state.", "A real form can lie above another if it is made at high pressure or temperature. DFT can also misrank two forms, as r²SCAN puts rutile above anatase, and hcp Co above bcc."], "values": {"band_gap_eV": 2.27, "gap_type": "indirect", "valence_top_at": "M", "conduction_bottom_at": "Γ", "least_direct_gap_eV": 5.27, "least_direct_gap_at": "Γ", "band_gap_with_spin_orbit_eV": 2.16, "least_direct_gap_with_spin_orbit_eV": 5.24}, "structure": {"cell": {"a": 4.518}, "sites": [["K", "1a", 0, 0, 0], ["Hg", "1b", 0.5, 0.5, 0.5], ["F", "3c", 0, 0.5, 0.5]], "relaxed_in": "r²SCAN", "starting_structure": "a calculated one from the Materials Project"}, "ground_state": {"method": "r²SCAN", "program": "dft", "energy_above_hull_meV_per_atom": 57, "band_gap_eV": 1.08, "band_gap_with_spin_orbit_eV": 0.96, "magnetic_order": "none"}, "notes_on_the_results": {"notes": ["The remaining notes are on the crystal's structure and ground state.", "The crystal lies 57 meV per atom above another structure of this formula, one from Alexandria in space group Pmma."]}, "run_times": {"this_property": ["HSE06 single point (5 atoms, 256 k-points): 14 s on 16 vCPUs (AMD EPYC).", "HSE06 single point with band energies (5 atoms, 54 k-points, bands at 1 k-point): 7 s on 16 vCPUs (AMD EPYC).", "HSE06+SOC single point with band energies (5 atoms, 54 k-points, bands at 1 k-point): 28 s on 16 vCPUs (AMD EPYC).", "Together these used 13 vCPU-minutes."]}}